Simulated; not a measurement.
{"formula": "Sc4Ir2CuZn", "space_group": "R-3m", "property": "Mössbauer parameters", "of": {"nucleus": "193Ir"}, "method": {"name": "r²SCAN", "program": "dft", "known_error": "These runs use's own PAW data, which differ from the ground state's."}, "notes": ["Spin–orbit coupling is left out, which can move the gradients at and beside Ir. In our tests it moved some heavy elements' by next to nothing, and Bi's in Bi₂Se₃ by over half."], "structure": {"cell": {"a": 4.585, "c": 22.451}, "sites": [["Sc", "6c", 0, 0, 0.1234], ["Sc", "6c", 0, 0, 0.3735], ["Ir", "6c", 0, 0, 0.2494], ["Cu", "3a", 0, 0, 0], ["Zn", "3b", 0, 0, 0.5]], "relaxed_in": "r²SCAN", "starting_structure": "a calculated one from the Alexandria database"}, "values": {"sites": {"Ir": {"isomer_shift_mm_per_s": 2.08, "quadrupole_splitting_mm_per_s": 0.01, "Vzz_1e21_V_per_m2": 0.077, "asymmetry": 0, "Vzz_axis": "along c (towards a neighbouring Sc)"}}}, "ground_state": {"method": "r²SCAN", "program": "dft", "energy_above_hull_meV_per_atom": 7, "magnetic_order": "none"}, "notes_on_the_results": {"notes": ["The parameters are for atoms at rest. Velocities are for the γ ray of 73 keV. The splitting has the sign of eQVzz, for the ground level's tabulated quadrupole moment Q of +751 mb (Stone, IAEA, INDC(NDS)-0833, 2021).", "By Löwdin's projections in the DFT code, Ir's d orbitals hold 8.18 electrons, and dxy + dx²−y² − (dxz + dyz)/2 − dz² is 0.00, with z along the axis of Vzz. These counts move charge from anions to cations, so they compare only between sites with like neighbours, and to about 0.03 electron. A positive imbalance makes Vzz more positive, but uneven p orbitals, which aren't counted, often outweigh it.", "The isomer shift is against Ir metal, from the density at the nucleus by a straight line that is fitted to the measured shifts of 7 sites. So few sites make the known error itself unsure, and five of them are complex ions, which we calculated in salts of our own choice."]}, "run_times": {"this_property": ["r²SCAN single point with electric field gradients (8 atoms, 2,916 k-points): 46 s on 4 vCPUs (Intel Xeon).", "r²SCAN single point with electric field gradients on a coarser k-mesh as a check (8 atoms, 1,372 k-points): 33 s on 4 vCPUs (Intel Xeon).", "r²SCAN single point (8 atoms, 864 k-points): 30 s on 4 vCPUs (AMD EPYC).", "Together these used 7.3 vCPU-minutes."]}}